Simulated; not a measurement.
{"fragment": "Mo(CO)6", "formula": "MoC6O6", "face": "tetragonal MoSi₂(112)", "about": "Part of a network of reactions for the thermal atomic layer deposition of MoSi2 on itself. The slab was cut from the crystal at rev-vdW-DF2's lattice (a = 3.215, c = 7.867 Å), and is 8.3 Å thick, with its lowest 57% of atoms held and Si outermost. In rev-vdW-DF2 it had the lowest surface energy of 19 endings of 9 low-index faces that aren't polar, each in its smallest cell, at chemical potentials midway between those of the film's equilibria with its two neighbouring solids. In rev-vdW-DF2's tests of this slab with Cl, CO and an adatom, a finer k-mesh than the energies' moved an energy of adsorption by up to 0.02 eV (1.8%), a wider cell (where the site was the same) by 0.03 eV (2.3%), and more held layers by 0.09 eV (7.4%), where the percentages are of those energies' mean size. Its outer atoms shift off their symmetric places, in patterns that lie within 0.02 eV a cell of one another. The film is taken to be this form of the crystal, though it may grow in another, or be amorphous.", "method": "Plane-wave PAW DFT. rev-vdW-DF2 made the structures and vibrations, from starts that learned potentials proposed, and r²SCAN+rVV10, optB88-vdW and RPBE are single points on those structures. optB88-vdW is close kin to rev-vdW-DF2, so their agreement shows little, and RPBE has no dispersion, so it binds large fragments too weakly. A star marks what is adsorbed. Each fragment is alone in its cell on a clean face, where a film that grows is crowded and rough. Energies are electronic, with no zero-point energy unless they say so. The slab is Mo32Si80, with its lowest 64 atoms held, in a cell of 1.65 nm² by 27.5 Å, with a dipole correction. Its k-mesh is 2×2 shifted for structures and 2×2 shifted for energies, which are extrapolated from a Gaussian smearing of 0.2 eV. Each energy had a search for lower electronic states. rev-vdW-DF2's also tested for a magnet, and the other methods have spin only where it found one. Free molecules and solids were relaxed in rev-vdW-DF2 too, in cells and meshes of their own, and each method has one cutoff for them and the slab. Atoms count as bonded within 1.22 times the sum of their covalent radii plus 0.1 Å, and hollows of different stacking aren't told apart. Wavenumbers are with the slab held still, so by the reduced mass the stretch of a bond to one of its atoms is too low, by up to about half where that atom is much the lighter.", "search": "The learned potential PET-MAD relaxed 112 starts, which were made by bringing the free molecule down onto the face, and as that could put its centre on the slab, 72 more that were docked. It then tried 96 changes to the lowest. Another learned potential relaxed 144 more starts. DFT relaxed 4 of the proposed structures.", "known_errors": ["Against 9 binding energies of H, O and small molecules on Ru, Rh and Ir, derived from measurements, the mean absolute error was 0.33 eV (29% of the mean size) in rev-vdW-DF2, 0.49 (43%) in r²SCAN+rVV10, 0.33 (29%) in optB88-vdW and 0.29 (25%) in RPBE. In rev-vdW-DF2, all of them were too strong. RPBE's error is mostly that of NH₃ and two alkanes, which it binds too weakly or not at all. In rev-vdW-DF2, 7 differences between them of over 0.2 eV (0.61 on average) were 25% off, and 100% had the right sign. So rev-vdW-DF2 missed our pass mark (0.2 eV and 25%, with differences under 50% off and 85% right in sign). Trends between faces are barely tested. No measured case had a halogen, a precursor or a large ligand, or was on Mo or a compound.", "In all 26 whole reactions that were checked against tabulated enthalpies (of metal halides, carbonyls and RuO₄), all four methods put the way from the gaseous precursor to the film too far uphill, by a mean 1.6 to 1.9 eV a molecule (47% to 57% of the mean size). Their spread doesn't show this error, and how it's shared among the steps is unknown.", "A random 75 early fragments were searched again, about three times as hard and from another seed. In rev-vdW-DF2 that found a state over 0.1 eV lower (3% of a mean formation energy) in 6 of them, by at most 0.8 eV. The larger ones among them had had about 50 to 65 starts on PET-MAD, where later ones have 112."], "adsorption_energy_eV": {"reaction": "Mo(CO)6(g) → Mo(CO)6*", "rev-vdW-DF2": -0.54, "r²SCAN+rVV10": -0.63, "optB88-vdW": -0.64, "RPBE": 1.01, "range": "1.65 eV, 234% of their mean size (0.10 eV without RPBE)", "signs": "differ, but only by RPBE's"}, "formation_energy_eV": {"reaction": "Mo(solid) + 6 CH4(g) + 6 H2O(g) → Mo(CO)6* + 18 H2(g)", "rev-vdW-DF2": 10.9, "r²SCAN+rVV10": 12.54, "optB88-vdW": 10.09, "RPBE": 12.77, "range": "2.68 eV, 23% of their mean size (2.45 eV without RPBE)", "signs": "agree"}, "desorption": {"about": "Whole, by detailed balance with an ideal gas, assuming that every collision sticks with no barrier, on 15 sites a nm². It may react sooner. The adsorbate's atoms vibrate harmonically on a rigid slab, with imaginary modes and those under 50 cm⁻¹ raised to that, which understates the entropy of what is loosely bound.", "°C": [200, 300, 400], "rev-vdW-DF2_zero_point_change_on_adsorbing_eV": 0.0, "free_energy_of_adsorption_at_10_Pa_eV": {"r²SCAN+rVV10": [0.78, 1.07, 1.36], "optB88-vdW": [0.77, 1.06, 1.35]}, "log10_rate_constant_per_s": {"r²SCAN+rVV10": [12.0, 13.1, 13.8], "optB88-vdW": [11.9, 13.0, 13.7], "range": [0.1, 0.1, 0.1]}, "unbound_at_this_structure_or_too_weakly_bound_for_a_rate_in": ["rev-vdW-DF2", "RPBE"]}, "in_rev-vdW-DF2": {"bonded": "Mo to 1 Si; C to 2 Si; O to 1 Si", "bonds_to_the_slab_Å": {"Mo1–Si(s)": [2.73], "C12–Si(s)": [1.85, 2.02], "O13–Si(s)": [1.74]}, "own_bonds_Å": {"Mo1–C2": 2.02, "C2–O3": 1.15, "Mo1–C4": 2.08, "C4–O5": 1.15, "Mo1–C6": 2.04, "C6–O7": 1.16, "Mo1–C8": 2.07, "C8–O9": 1.15, "Mo1–C10": 2.05, "C10–O11": 1.15, "Mo1–C12": 2.33, "C12–O13": 1.39}, "bader_charge_e": -2.13, "bader_charges_e": {"Mo1": 1.34, "C2": 0.86, "O3": -1.1, "C4": 0.92, "O5": -1.1, "C6": 0.8, "O7": -1.14, "C8": 0.88, "O9": -1.12, "C10": 0.84, "O11": -1.13, "C12": -0.89, "O13": -1.29}, "work_function_eV": {"clean": 4.59, "with_it": 4.92}, "largest_move_of_a_slab_atom_Å": 0.54, "wavenumbers_cm-1": "26 33 41 52 57 68 73 79 85 92 96 104 130 180 339 353 369 377 380 386 408 415 423 444 462 484 493 507 518 571 575 589 700 919 1932 1948 1978 2001 2052", "poses_and_their_eV_above_it_on_the_structures_mesh": [["Mo to 1 Si; C to 2 Si; O to 1 Si", 0.0], ["no bond to the slab", 0.14], ["Mo to 1 Mo and 1 Si; C to 1 Si; C to 1 Mo and 2 Si; O to 1 Si", 0.29]], "structure_Å": "Mo1 0.00 0.00 2.90; C2 -0.56 0.40 4.80; O3 -0.87 0.61 5.89; C4 1.91 -0.37 3.62; O5 2.97 -0.55 4.03; C6 -1.95 0.43 2.47; O7 -3.08 0.68 2.38; C8 -0.61 -1.96 3.12; O9 -1.01 -3.03 3.25; C10 0.48 1.98 2.73; O11 0.68 3.12 2.74; C12 1.27 -0.90 1.16; O13 1.63 -2.22 1.39; Si(s) -0.30 -0.07 0.19; Si(s) 2.21 -0.08 -0.21; Si(s) 2.54 -2.88 0.06"}, "doubts": ["Some of these results are doubtful; see the notes after them."], "notes_on_the_results": {"doubts": ["In DFT 1 of its 4 starts didn't stay whole, and the lowest of those became Mo(CO)5* + CO*, so this minimum may be a high and short-lived one, whose energy is no guide to how strongly the face binds it."]}, "run_times": ["a search for a fragment's poses with the learned potential PET-MAD (125 atoms): 2,367 s on 16 vCPUs (AMD EPYC).", "relaxations with a learned potential, and not DFT (125 atoms): 24 s on one shared H100.", "rev-vdW-DF2 relaxation of a slab, 5 runs (112 to 125 atoms): 64 to 689 s each on 16 vCPUs (AMD EPYC).", "rev-vdW-DF2 single point on a slab, with a search for lower electronic states, 3 runs (112 to 125 atoms): 41 to 309 s each on 16 vCPUs (AMD EPYC).", "r²SCAN+rVV10 single point on a slab, with a search for lower electronic states, 2 runs (112 to 125 atoms): 120 to 159 s each on 16 vCPUs (AMD EPYC).", "optB88-vdW single point on a slab, with a search for lower electronic states, 2 runs (112 to 125 atoms): 40 to 49 s each on 16 vCPUs (AMD EPYC).", "RPBE single point on a slab, with a search for lower electronic states, 2 runs (112 to 125 atoms): 36 to 49 s each on 16 vCPUs (AMD EPYC).", "rev-vdW-DF2 force constants of an adsorbate by finite differences in the DFT code, 3 runs (125 atoms): 613 to 813 s each on 16 vCPUs (AMD EPYC)."]}